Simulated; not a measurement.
{"formula": "NiVTe", "space_group": "P-3m1", "property": "plasma frequency and Fermi velocity", "method": {"name": "r²SCAN+rVV10", "program": "The DFT code and BoltzTraP2 26.3.1", "known_error": "In our tests on 28 metals, its plasma frequencies missed the measured ones by 13% in the median and were mostly too high, most of all in the magnets Fe and FeSn, at 1.7 and 2.6 times the measured."}, "notes": ["BoltzTraP2 interpolated the bands from 572 irreducible k-points. The sums over the Fermi surface are at 300 K, without spin–orbit coupling. The plasma frequency is Drude's, unscreened. All electrons are taken to have one mean free path λ, which isn't calculated. Correlations that make electrons heavier are left out.", "These are the figures of the magnetic order that is given, and can change much with that order.", "The remaining notes are on the crystal's structure and ground state.", "r²SCAN+rVV10 can give a metal moments that are too large, or that the real one lacks, and can choose the wrong order."], "structure": {"cell": {"a": 4.072, "c": 7.752}, "sites": [["Ni", "2c", 0, 0, 0.1574], ["V", "2d", "1/3", "2/3", 0.0634], ["Te", "2d", "1/3", "2/3", 0.7054]], "relaxed_in": "r²SCAN+rVV10", "starting_structure": "a calculated one from the Alexandria database"}, "values": {"plasma_frequency_eV": 1.53, "rms_fermi_velocity_1e5_m_per_s": 1.5, "resistivity_times_mean_free_path_1e-16_ohm_m2": 36.4, "lowest_plasma_frequency_eV": 0.75, "highest_plasma_frequency_eV": 1.8, "resistivity_times_mean_free_path_along_best_axis_1e-16_ohm_m2": 28.1, "resistivity_times_mean_free_path_along_worst_axis_1e-16_ohm_m2": 89.2, "spin_polarisation_of_current_percent": 26}, "ground_state": {"method": "r²SCAN+rVV10", "program": "dft", "energy_above_hull_meV_per_atom": 157, "magnetic_order": "ferrimagnetic", "kind_of_order_is_decided_in_this_method": false}, "notes_on_the_results": {"notes": ["The plasma frequency is 1.80 eV in the ab plane and 0.75 along c, with a root mean square of 1.53.", "The resistivity times λ is 28.1 × 10⁻¹⁶ Ω m² in the ab plane and 89.2 along c, with a harmonic mean of 36.4.", "The mean plasma frequency is 1.22 eV for the majority spin and 0.93 eV for the minority spin, which add in squares. In these sums the two spins have 0.58 and 0.16 states per eV and atom, with root-mean-square velocities of 1.35 and 1.93 × 10⁵ m/s. With one relaxation time, the current's spin polarisation is 26%, in favour of the majority spin."]}, "run_times": {"this_property": ["r²SCAN+rVV10 single point with band energies, 5 runs (6 atoms, 1,152 k-points, spin-polarised): from 21 s to 38 s (both of those: bands at 320 k-points) on 16 vCPUs, summing to 2.8 min.", "BoltzTraP2, band interpolation and Boltzmann transport, 3 runs (6 atoms, 7 bands): from 6 s (98 irreducible k-points) to 8 s (572 irreducible k-points) on 4 vCPUs (AMD EPYC), summing to 20 s.", "Together these used 46 vCPU-minutes."]}}